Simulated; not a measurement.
{"formula": "BiInS3", "space_group": "Pnma", "property": "band gap", "method": {"name": "HSE06, without phonons or spin–orbit coupling, but for the values that name the coupling", "program": "dft", "known_error": "In our tests on 56 compounds of Tl, Pb or Bi, HSE06 without spin–orbit coupling missed the measured gap by 0.5 eV on average, and was usually too wide."}, "notes": ["HSE06's band edges were sought on its k-mesh, at points where the ground state's bands lie at or near their edges, and where its own levels pointed to a narrower gap. So a place that symmetry doesn't fix is usually taken from those bands, and is only rough.", "The change that spin–orbit coupling makes to the gap is from HSE06 made self-consistent with it.", "In our tests on 16 gaps under 4 eV, HSE06 with the coupling was 0.2 eV narrower than measured on average, and it can be 1 eV narrower in an ionic crystal.", "Coordinates of k are in the reciprocal axes of the conventional cell."], "caution": "The crystal's structure or ground state is in some doubt; see the notes after the results.", "values": {"band_gap_eV": 2.17, "gap_type": "indirect", "valence_top_at": "near k = (0.11, 0.19, 0)", "conduction_bottom_at": "Γ", "least_direct_gap_eV": 2.41, "least_direct_gap_at": "Γ", "band_gap_with_spin_orbit_eV": 1.82, "least_direct_gap_with_spin_orbit_eV": 2.02}, "measured": ["Measured on InBiS3 (Pnma): band gap 1.3 eV (film, 500 nm, optical absorption)."], "structure": {"cell": {"a": 9.333, "b": 3.903, "c": 13.11}, "sites": [["Bi", "4c", 0.0166, 0.25, 0.155], ["In", "4c", 0.1571, 0.25, 0.5428], ["S", "4c", 0.1605, 0.25, 0.9776], ["S", "4c", 0.3053, 0.25, 0.7095], ["S", "4c", 0.4965, 0.25, 0.1153]], "relaxed_in": "r²SCAN+rVV10", "starting_structure": "a calculated one from the Alexandria database"}, "ground_state": {"method": "r²SCAN+rVV10", "program": "dft", "energy_above_hull_meV_per_atom": 0, "band_gap_eV": 1.73, "band_gap_with_spin_orbit_eV": 1.41, "magnetic_order": "none"}, "notes_on_the_results": {"notes": ["The remaining notes are on the crystal's structure and ground state.", "Learned potentials relaxed some other structures of this formula and put them higher, and DFT didn't calculate them, so one may still be lower."]}, "run_times": {"this_property": ["HSE06 single point with band energies (20 atoms, 24 k-points, bands at 3 k-points): 22 s on 32 vCPUs (AMD EPYC).", "HSE06 single point with band energies (20 atoms, 10 k-points, bands at 1 k-point): 12 s on 16 vCPUs (AMD EPYC).", "HSE06+SOC single point with band energies (20 atoms, 10 k-points, bands at 1 k-point): 56 s on 32 vCPUs (AMD EPYC).", "Together these used 45 vCPU-minutes."]}}